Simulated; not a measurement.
{"material": "amorphous SiO₂/largely crystalline HfO₂ with an oxide layer of 75% Lu and 25% Sr", "family": "dipole layers between amorphous silica and largely crystalline hafnia", "design": {"dopant": "Lu", "codopant": "Sr", "share": 25}, "added_cations_1e14_per_cm2": {"Lu": 5.44, "Sr": 1.81}, "method": "Learned potentials made this structure. NEP89 quenched the two films, and PET-MAD relaxed them, and then, with every mass set to 25 u, melted the middle of the stack at 5000 K, held it at 3200 K for 4.5 ps, cooled it to 1400 K in 9 ps and then to 100 K, and relaxed it. r²SCAN at 500 eV (PAW, Γ point, dipole correction) then relaxed it for up to 12 steps, towards 0.12 eV/Å. Atoms tagged 0 stayed where the potentials put them, and those tagged 2 moved as one body. The undoped stacks' and crystalline oxides' values were calculated beforehand in the DFT code, with the same PAW files. A threshold shift is the vacuum step of a blank, which is the same stack with a layer of HfO₂, less this stack's.", "check_against_measurements": "This method missed its check: for six elements, differences between mean shifts were 0.32 V off, where 0.25 was allowed and predicting no change gives 0.44. That supports a large change's direction, and not its size. The other quantities are unchecked. No measured shift was compared for Lu. Measured with Sr alone, in other stacks: the most negative of five caps of unknown dose (Kirsch et al., Applied Physics Letters, 2008), whose shifts were 0.25 to 0.6 V in size (Sivasubramani et al., VLSI Symposium 2007).", "limits": "There is no silicon channel, gate metal or fixed charge, and the layer was put at the interface by hand. The potentials have no explicit long-range electrostatics. PET-MAD's energies favour large dipoles more than r²SCAN's do, so it probably exaggerates differences between layers. The slab's free faces can set its gap. The melt's height is fixed by an assumed volume for each oxide, which the added thickness mostly repeats.", "note": "This is one small glass. Its step scatters from glass to glass by 0.6 to 1.2 V, depending on the layer, so only the mean of many is a prediction. A state's shares are as the DFT code divides it among the atoms, and another division would give other shares.", "zero_of_the_shifts": "The blank only adds HfO₂ to HfO₂, which should shift nothing, yet its vacuum step lies 0.26 ± 0.05 V from that of the stack with no layer, for an unknown cause. So the zero of these shifts is unsure by about that much, and those from the blank were mostly more negative than the measured ones.", "threshold_shift_of_all_cells_V": {"mean": -0.418, "standard_error": 0.079, "cells": 126, "mean_from_the_stack_with_no_layer": -0.154}, "r2SCAN": {"vacuum_step_hafnia_less_silica_eV": -1.747, "slab_gap_eV": 3.345, "highest_filled_state_shares": {"O": 0.89, "Si": 0.01, "Hf": 0.0, "Lu": 0.08, "Sr": 0.01}, "lowest_empty_state_shares": {"O": 0.39, "Si": 0.0, "Hf": 0.61, "Lu": 0.0, "Sr": 0.0}, "threshold_shift_V": -0.149, "largest_force_left_eV_per_angstrom": 0.232, "dopants": {"Lu": {"effective_coordination_number": 5.04, "oxygen_bond_angstrom": 2.185, "share_of_its_oxygens_on_Si": 0.54, "share_of_its_oxygens_on_Hf": 0.5}, "Sr": {"effective_coordination_number": 5.5, "oxygen_bond_angstrom": 2.54, "share_of_its_oxygens_on_Si": 0.69, "share_of_its_oxygens_on_Hf": 0.23}}, "Si_O_Si_bridges": 40, "oxygens_on_one_Si": 16, "O_O_bonds": 0}, "structure_from_the_learned_potentials": {"cell_angstrom": [10.5, 10.5, 29.0], "elements": "O O O O Si Si O Si Si Si Si O O Si O O O O Si O O O Si O O O Si Si O Si Si Si Si O O O O Si O O O Si O Si O O O O Si O O O O O O Si Si O Si O O O O O Si O O O O Si O O Hf O O O O O O O O O O O O O O Hf O Hf O Hf O O Hf O O O O O Hf Hf O Hf O O O O O Hf O Hf Hf Hf O Hf O Hf O Hf O O O O O O Hf Hf Hf O Hf O O O Hf Hf Hf O O O O Hf Hf O O Lu Lu O Lu Lu O O O O Sr O Sr O O Lu Lu O O", "tags": "1110011010111111010010010010010001010111011110111000001101001110101001011121111211222112221122121211212122222221122212121212111222121121211211121111111111111111111", "positions_angstrom": [[7.007, 2.869, 16.31], [5.538, 10.176, 14.528], [0.645, 3.961, 14.512], [1.158, 9.436, 7.176], [10.282, 9.322, 7.982], [6.898, 9.245, 14.678], [3.573, 10.365, 10.602], [3.871, 9.848, 6.49], [9.962, 4.128, 13.452], [7.702, 5.45, 6.441], [4.34, 0.056, 9.212], [1.792, 8.608, 11.447], [1.64, 3.074, 10.293], [9.811, 9.794, 13.828], [6.115, 0.456, 11.699], [8.956, 4.002, 18.099], [6.388, 6.367, 6.242], [1.32, 5.621, 11.064], [8.786, 3.986, 8.834], [4.925, 8.612, 6.32], [10.201, 4.462, 9.335], [4.45, 1.598, 8.811], [5.206, 7.167, 7.003], [2.19, 1.776, 12.484], [5.641, 7.363, 8.568], [8.546, 9.056, 5.402], [3.318, 8.916, 11.36], [4.771, 2.083, 7.298], [7.656, 3.997, 5.707], [1.271, 4.609, 9.859], [1.164, 9.407, 5.564], [3.706, 4.853, 7.898], [9.131, 0.048, 5.805], [4.944, 4.635, 8.991], [3.899, 6.18, 6.962], [7.58, 3.704, 9.979], [9.299, 10.493, 7.434], [6.926, 3.341, 14.761], [8.277, 0.038, 10.407], [4.18, 8.011, 15.219], [9.624, 7.906, 7.521], [9.816, 10.121, 10.795], [10.425, 9.286, 9.571], [5.98, 4.366, 10.233], [5.886, 10.072, 9.22], [0.422, 7.996, 5.156], [0.068, 1.031, 10.92], [2.755, 10.065, 14.925], [5.719, 7.331, 10.188], [3.931, 3.467, 7.066], [6.352, 2.299, 7.166], [4.395, 0.877, 6.255], [0.125, 0.099, 5.098], [2.744, 9.601, 5.305], [6.9, 7.886, 13.843], [1.013, 2.218, 11.515], [9.46, 7.758, 5.886], [9.726, 9.308, 12.198], [7.792, 2.586, 6.512], [8.871, 6.288, 5.665], [5.408, 3.375, 11.342], [6.224, 5.894, 10.769], [9.586, 5.668, 13.097], [8.246, 1.367, 5.523], [6.738, 9.981, 10.61], [8.867, 2.793, 7.723], [8.516, 3.635, 14.15], [2.251, 5.004, 8.597], [7.91, 5.144, 8.047], [4.118, 9.392, 14.351], [3.472, 9.816, 8.078], [6.802, 8.371, 10.826], [2.039, 2.61, 18.397], [6.245, 4.811, 14.612], [1.556, 9.449, 23.899], [0.843, 9.357, 16.88], [0.016, 8.433, 14.4], [8.273, 0.855, 18.224], [3.435, 5.703, 20.102], [6.799, 5.95, 23.902], [0.998, 4.598, 18.67], [0.433, 2.199, 19.625], [1.871, 7.698, 22.082], [9.614, 9.454, 23.849], [9.61, 5.958, 23.856], [6.379, 2.261, 13.753], [3.051, 8.111, 17.601], [5.651, 0.701, 23.47], [4.401, 4.208, 21.889], [8.243, 5.954, 22.38], [8.966, 7.752, 18.185], [4.349, 0.541, 19.684], [4.401, 0.701, 21.884], [7.126, 4.203, 22.086], [7.874, 5.991, 18.144], [7.126, 0.702, 22.086], [5.64, 2.131, 19.244], [4.357, 5.961, 23.847], [6.433, 7.3, 18.396], [1.242, 7.383, 19.207], [5.655, 4.202, 23.474], [7.282, 2.69, 18.238], [7.125, 7.703, 22.088], [2.61, 6.058, 18.255], [1.874, 0.701, 22.082], [9.653, 0.702, 21.896], [9.613, 2.452, 23.851], [6.8, 9.453, 23.902], [1.871, 4.205, 22.076], [2.989, 9.45, 22.366], [4.358, 9.453, 23.839], [1.88, 9.427, 18.525], [4.996, 7.942, 17.136], [0.408, 0.7, 23.477], [9.652, 4.205, 21.897], [5.65, 7.702, 23.474], [5.34, 9.75, 18.49], [0.409, 4.201, 23.477], [8.386, 9.461, 20.253], [0.406, 7.699, 23.48], [2.871, 0.752, 18.235], [1.555, 5.947, 23.9], [6.471, 4.55, 18.882], [1.556, 2.454, 23.893], [2.115, 6.883, 13.961], [3.464, 3.979, 18.095], [4.638, 4.074, 19.735], [2.991, 5.952, 22.369], [8.241, 9.452, 22.378], [4.358, 2.453, 23.838], [9.954, 4.035, 19.843], [6.8, 2.452, 23.898], [3.648, 2.719, 14.391], [6.792, 8.806, 16.259], [8.243, 2.452, 22.376], [9.968, 7.868, 19.852], [2.99, 2.454, 22.364], [3.1, 9.584, 20.264], [8.435, 2.563, 20.242], [9.653, 7.699, 21.896], [8.266, 10.054, 14.347], [1.737, 8.097, 15.541], [9.484, 0.755, 19.832], [4.4, 7.701, 21.886], [10.277, 3.157, 12.185], [0.053, 4.585, 16.494], [1.814, 1.706, 14.72], [1.15, 2.626, 16.666], [7.841, 6.147, 14.313], [0.768, 7.109, 12.443], [4.22, 7.75, 10.655], [1.454, 6.21, 16.504], [8.94, 5.911, 20.047], [4.02, 9.204, 12.778], [7.896, 2.098, 11.934], [4.358, 6.09, 17.136], [3.716, 5.126, 14.815], [0.061, 0.672, 13.987], [8.61, 5.812, 16.267], [7.444, 9.327, 18.239], [4.554, 1.903, 12.641], [0.311, 9.77, 19.724], [3.281, 2.471, 20.24]]}, "structure_after_r2SCAN": {"cell_angstrom": [10.5, 10.5, 29.0], "elements": "O O O O Si Si O Si Si Si Si O O Si O O O O Si O O O Si O O O Si Si O Si Si Si Si O O O O Si O O O Si O Si O O O O Si O O O O O O Si Si O Si O O O O O Si O O O O Si O O Hf O O O O O O O O O O O O O O Hf O Hf O Hf O O Hf O O O O O Hf Hf O Hf O O O O O Hf O Hf Hf Hf O Hf O Hf O Hf O O O O O O Hf Hf Hf O Hf O O O Hf Hf Hf O O O O Hf Hf O O Lu Lu O Lu Lu O O O O Sr O Sr O O Lu Lu O O", "tags": "1110011010111111010010010010010001010111011110111000001101001110101001011121111211222112221122121211212122222221122212121212111222121121211211121111111111111111111", "positions_angstrom": [[7.402, 2.693, 16.464], [5.766, 10.087, 14.596], [0.821, 3.82, 14.673], [1.158, 9.436, 7.176], [10.282, 9.322, 7.982], [7.139, 9.198, 14.792], [3.723, 10.291, 10.657], [3.871, 9.848, 6.49], [10.158, 4.038, 13.598], [7.702, 5.45, 6.441], [4.382, 0.044, 9.212], [1.933, 8.643, 11.611], [1.678, 3.079, 10.292], [10.014, 9.797, 13.846], [6.208, 0.493, 11.718], [9.49, 3.89, 18.282], [6.388, 6.367, 6.242], [1.33, 5.636, 11.031], [8.786, 3.986, 8.834], [4.925, 8.612, 6.32], [10.204, 4.442, 9.345], [4.45, 1.598, 8.811], [5.206, 7.167, 7.003], [2.348, 1.791, 12.476], [5.641, 7.363, 8.568], [8.546, 9.056, 5.402], [3.474, 8.864, 11.459], [4.771, 2.083, 7.298], [7.656, 3.997, 5.707], [1.276, 4.598, 9.846], [1.164, 9.407, 5.564], [3.706, 4.853, 7.898], [9.131, 0.048, 5.805], [4.94, 4.626, 9.012], [3.899, 6.18, 6.962], [7.592, 3.687, 9.975], [9.299, 10.493, 7.434], [7.183, 3.209, 14.928], [8.364, 0.021, 10.478], [4.202, 8.15, 15.489], [9.624, 7.906, 7.521], [9.913, 10.111, 10.826], [10.479, 9.287, 9.575], [6.014, 4.376, 10.228], [5.955, 10.12, 9.216], [0.422, 7.996, 5.156], [0.164, 1.024, 10.974], [2.958, 10.197, 14.786], [5.763, 7.325, 10.18], [3.931, 3.467, 7.066], [6.352, 2.299, 7.166], [4.395, 0.877, 6.255], [0.125, 0.099, 5.098], [2.744, 9.601, 5.305], [7.097, 7.746, 14.11], [1.135, 2.209, 11.543], [9.46, 7.758, 5.886], [9.89, 9.289, 12.234], [7.792, 2.586, 6.512], [8.871, 6.288, 5.665], [5.483, 3.429, 11.401], [6.31, 5.898, 10.733], [9.83, 5.602, 13.298], [8.246, 1.367, 5.523], [6.798, 10.006, 10.616], [8.867, 2.793, 7.723], [8.711, 3.532, 14.222], [2.251, 5.004, 8.597], [7.91, 5.144, 8.047], [4.302, 9.406, 14.412], [3.472, 9.816, 8.078], [6.818, 8.394, 10.829], [2.599, 2.5, 18.549], [6.544, 4.708, 14.9], [2.186, 9.356, 24.119], [1.621, 9.158, 17.076], [0.228, 8.457, 14.48], [8.84, 0.773, 18.418], [3.99, 5.58, 20.305], [7.428, 5.857, 24.122], [1.537, 4.499, 18.84], [0.994, 2.101, 19.776], [2.5, 7.605, 22.302], [10.243, 9.36, 24.069], [10.24, 5.865, 24.077], [6.536, 2.228, 13.866], [3.903, 7.886, 18.429], [6.281, 0.608, 23.69], [5.03, 4.115, 22.109], [8.872, 5.861, 22.6], [9.466, 7.664, 18.378], [4.919, 0.483, 19.909], [5.03, 0.608, 22.104], [7.756, 4.11, 22.306], [8.391, 5.893, 18.356], [7.755, 0.609, 22.306], [6.231, 2.068, 19.492], [4.986, 5.868, 24.067], [6.919, 7.18, 18.402], [1.72, 7.235, 19.394], [6.284, 4.109, 23.694], [7.816, 2.584, 18.389], [7.754, 7.609, 22.308], [3.158, 5.938, 18.457], [2.504, 0.608, 22.302], [10.283, 0.609, 22.116], [10.242, 2.359, 24.071], [7.429, 9.359, 24.122], [2.501, 4.112, 22.296], [3.618, 9.357, 22.586], [4.987, 9.36, 24.059], [2.517, 9.251, 18.801], [5.426, 7.803, 17.24], [1.038, 0.607, 23.697], [10.282, 4.112, 22.117], [6.28, 7.608, 23.694], [5.939, 9.746, 18.765], [1.038, 4.108, 23.698], [8.946, 9.38, 20.454], [1.036, 7.606, 23.7], [3.423, 0.638, 18.461], [2.185, 5.854, 24.12], [7.013, 4.457, 19.052], [2.185, 2.361, 24.113], [2.305, 6.748, 13.954], [4.035, 3.889, 18.308], [5.197, 3.96, 19.954], [3.621, 5.859, 22.589], [8.87, 9.359, 22.598], [4.988, 2.36, 24.058], [10.508, 3.928, 20.036], [7.429, 2.359, 24.118], [3.82, 2.785, 14.398], [7.145, 8.905, 16.402], [8.873, 2.359, 22.596], [10.482, 7.78, 20.041], [3.62, 2.36, 22.584], [3.67, 9.55, 20.532], [9.021, 2.469, 20.459], [10.283, 7.606, 22.116], [8.462, 10.007, 14.339], [1.966, 7.97, 15.51], [10.05, 0.655, 20.035], [5.03, 7.608, 22.106], [10.444, 3.144, 12.275], [0.553, 4.516, 16.695], [2.036, 1.72, 14.755], [1.692, 2.585, 16.826], [8.141, 6.039, 14.585], [0.899, 7.067, 12.47], [4.262, 7.667, 10.682], [1.932, 6.196, 16.656], [9.472, 5.809, 20.258], [4.278, 8.988, 12.863], [8.007, 2.131, 11.97], [4.747, 6.001, 17.061], [4.039, 5.115, 14.822], [0.244, 0.678, 14.045], [9.082, 5.697, 16.463], [7.938, 9.257, 18.394], [4.692, 1.929, 12.675], [0.872, 9.667, 19.862], [3.844, 2.392, 20.452]]}, "run_times": ["melt and quench of 2 cells with the learned potential PET-MAD, 64 runs (163 atoms): 2,035 to 5,457 s each on 4 vCPUs (AMD EPYC, Intel Xeon).", "r²SCAN relaxation, 127 runs (163 atoms): 138 to 1,285 s each on 16 vCPUs (AMD EPYC, Intel Xeon).", "HSE06 single point, 4 runs (163 atoms): 678 to 1,212 s each on 16 vCPUs (Intel Xeon)."]}